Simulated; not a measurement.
{"formula": "Mg2SnBi", "space_group": "P4/mmm", "property": "orbital make-up of the electronic states", "method": {"name": "r²SCAN+rVV10, with Löwdin's projections of the states", "program": "our DFT code", "known_error": "In our tests on 61 crystals, our DFT code and VASP agreed within 0.05 eV on a centre and 1 point on a share nine times in ten, but another choice of orbitals often changes a share by 10 to 60% of itself, and typically moves a centre by 0.1 eV, or by 0.3 for an early metal's d and 0.7 for a metal's p."}, "notes": ["Our DFT code projects the states on free atoms' orbitals, made orthogonal by Löwdin's method, and our own script averages over energy, so counts and shares are approximate.", "A shell's centre is the mean energy of the middle 80% of its filled states, over all its element's atoms, and its marks are the means around their 10% and 90% points. Its count includes its share of the bonds, so a formally empty shell has one too.", "Energies are from the Fermi level, and states are counted down to −17 eV. A shell may have gaps between its marks, so its centre is a mean and needn't be a level. Weight in a distant band can pull a mark far out, and the centre too.", "Densities of states are of both spins, and are converged to about 5%, except beside narrow peaks and in dips. Those at the Fermi level are averaged over about 0.1 eV, so beside a steep edge they take in its tail.", "The rest of the states lies in shells that aren't named, such as most elements' outer s, or in no orbital, as between the atoms. Most metals' empty p shells aren't projected on, so their neighbours' counts and shares take in part of that weight.", "These states are calculated without spin–orbit coupling, which would split Bi 6p and Sn 5p."], "structure": {"cell": {"a": 4.868, "c": 4.175}, "sites": [["Mg", "2e", 0, 0.5, 0.5], ["Sn", "1a", 0, 0, 0], ["Bi", "1c", 0.5, 0.5, 0]], "relaxed_in": "r²SCAN+rVV10", "starting_structure": "a calculated one from the Alexandria database"}, "values": {"filled_shells": {"Sn 5s": {"electrons_per_atom": 1.8, "centre_eV": -7.13, "lower_mark_eV": -9.0, "upper_mark_eV": -2.3}, "Sn 5p": {"electrons_per_atom": 3.3, "centre_eV": -2.9, "lower_mark_eV": -6.5, "upper_mark_eV": -0.5}, "Bi 6s": {"electrons_per_atom": 1.9, "centre_eV": -11.31, "lower_mark_eV": -12.2, "upper_mark_eV": -5.3}, "Bi 6p": {"electrons_per_atom": 4.0, "centre_eV": -3.27, "lower_mark_eV": -6.4, "upper_mark_eV": -1.0}}, "states_at_the_fermi_level_per_eV_per_atom": 0.4, "mean_states_per_eV_per_atom_in_ranges_from_the_fermi_level": {"−1.5 to 0 eV": 0.38, "−0.3 to 0 eV": 0.4, "0 to 0.3 eV": 0.43, "0 to 1.5 eV": 0.45}, "shares_at_the_fermi_level_percent": {"Sn 5p": 37, "Bi 6p": 21, "Sn 5s": 3, "Bi 6s": 2, "the rest": 37}, "states_at_the_fermi_level_per_eV_per_atom_of_its_element": {"Sn 5s": 0.053, "Sn 5p": 0.58, "Bi 6s": 0.032, "Bi 6p": 0.34}}, "ground_state": {"method": "r²SCAN+rVV10", "program": "our DFT code", "energy_above_hull_meV_per_atom": 161, "magnetic_order": "none"}, "notes_on_the_results": {"notes": ["Within 1.5 eV of the Fermi level the density of states, per eV and atom and averaged over about 0.1 eV, is highest (0.53) at +0.60 eV. Within 1.5 eV of the Fermi level it is lowest (0.33) at −0.90 eV."]}, "run_times": {"this_property": ["Our DFT code, r²SCAN+rVV10 single point with density of states (4 atoms, 441 k-points, 3,136-point k-mesh for the density of states): 21 s on 4 vCPUs (AMD EPYC)."]}}